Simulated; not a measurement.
{"formula": "Dy2Hf2Mo7O28", "space_group": "C2/c", "property": "electric field gradients and quadrupole couplings", "method": {"name": "r²SCAN", "program": "our DFT code", "known_error": "In our tests on 74 crystals, 83 quadrupole couplings of various elements lay typically 10% from the measured ones, and within 25% four times in five, though small ones can be far off."}, "notes": ["The gradients are for atoms at rest. Vzz is the tensor's principal value of largest size. A coupling is the size of eQVzz/h, for the isotope's tabulated quadrupole moment Q (Stone, IAEA, INDC(NDS)-0833, 2021). A site's number counts its element's sites in the structure's order.", "Spin–orbit coupling is left out, which can move the gradients at and beside Hf. In our tests it moved some heavy elements' by next to nothing, and Bi's in Bi₂Se₃ by over half.", "Any hyperfine field from the 4f moments of Dy is left out.", "The remaining notes are on the crystal's structure and ground state.", "Dy is calculated as trivalent, with its 4f electrons held in the core, so their moment and levels are left out. Its PAW file is pslibrary's, regenerated with an added f projector that was set by agreement with VASP.", "The gap in r²SCAN is usually too narrow, but the 4f levels that are left out, above all Pr's and Tb's, can really lie inside a wide gap, and make the real one narrower still.", "The ground state's values with spin–orbit coupling are our DFT code's without it, plus the changes that VASP finds in r²SCAN, since our DFT code can't add it with our PAW files that hold 4f electrons in the core."], "caution": "Some of these results are doubtful; see the notes after them.", "values": {"sites": {"Dy": {"Vzz_1e21_V_per_m2": null}, "Hf": {"Vzz_1e21_V_per_m2": 8.84, "asymmetry": 0.68, "isotope": "177Hf", "quadrupole_coupling_size_MHz": 721, "highest_NQR_line_MHz": 147}, "Mo1": {"Vzz_1e21_V_per_m2": 1.88, "asymmetry": 0.46, "isotope": "95Mo", "quadrupole_coupling_size_MHz": 1.0, "highest_NQR_line_MHz": 0.289}, "Mo2": {"Vzz_1e21_V_per_m2": -3.13, "asymmetry": 0.24, "isotope": "95Mo", "quadrupole_coupling_size_MHz": 1.67, "highest_NQR_line_MHz": 0.495}, "Mo3": {"Vzz_1e21_V_per_m2": -1.92, "asymmetry": 0.68, "isotope": "95Mo", "quadrupole_coupling_size_MHz": 1.02, "highest_NQR_line_MHz": 0.285}, "Mo4": {"Vzz_1e21_V_per_m2": -2.81, "asymmetry": 0.48, "isotope": "95Mo", "quadrupole_coupling_size_MHz": 1.5, "highest_NQR_line_MHz": 0.431}, "O1": {"Vzz_1e21_V_per_m2": 2.44, "asymmetry": 0.68, "Vzz_axis": "at 20° to its shortest bond (to Mo)", "isotope": "17O", "quadrupole_coupling_size_MHz": 1.51, "highest_NQR_line_MHz": 0.421}, "O2": {"Vzz_1e21_V_per_m2": 3.47, "asymmetry": 0.45, "Vzz_axis": "towards a neighbouring Mo", "isotope": "17O", "quadrupole_coupling_size_MHz": 2.15, "highest_NQR_line_MHz": 0.622}, "O3": {"Vzz_1e21_V_per_m2": 3.06, "asymmetry": 0.09, "Vzz_axis": "towards a neighbouring Mo", "isotope": "17O", "quadrupole_coupling_size_MHz": 1.9, "highest_NQR_line_MHz": 0.568}, "O4": {"Vzz_1e21_V_per_m2": 2.21, "asymmetry": 0.65, "Vzz_axis": "towards a neighbouring Mo", "isotope": "17O", "quadrupole_coupling_size_MHz": 1.37, "highest_NQR_line_MHz": 0.383}, "O5": {"Vzz_1e21_V_per_m2": 2.64, "asymmetry": 0.97, "Vzz_axis": "towards a neighbouring Mo", "isotope": "17O", "quadrupole_coupling_size_MHz": 1.64, "highest_NQR_line_MHz": 0.435}, "O6": {"Vzz_1e21_V_per_m2": -2.68, "asymmetry": 0.95, "Vzz_axis": "at 89° to its shortest bond (to Mo)", "isotope": "17O", "quadrupole_coupling_size_MHz": 1.66, "highest_NQR_line_MHz": 0.443}, "O7": {"Vzz_1e21_V_per_m2": 3.43, "asymmetry": 0.2, "Vzz_axis": "towards a neighbouring Mo", "isotope": "17O", "quadrupole_coupling_size_MHz": 2.12, "highest_NQR_line_MHz": 0.632}, "O8": {"Vzz_1e21_V_per_m2": 3.59, "asymmetry": 0.21, "Vzz_axis": "towards a neighbouring Mo", "isotope": "17O", "quadrupole_coupling_size_MHz": 2.22, "highest_NQR_line_MHz": 0.661}, "O9": {"Vzz_1e21_V_per_m2": 2.31, "asymmetry": 0.98, "isotope": "17O", "quadrupole_coupling_size_MHz": 1.43, "highest_NQR_line_MHz": 0.38}, "O10": {"Vzz_1e21_V_per_m2": 1.89, "asymmetry": 0.9, "Vzz_axis": "towards a neighbouring Mo", "isotope": "17O", "quadrupole_coupling_size_MHz": 1.17, "highest_NQR_line_MHz": 0.315}, "O11": {"Vzz_1e21_V_per_m2": 3.41, "asymmetry": 0.46, "Vzz_axis": "towards a neighbouring Mo", "isotope": "17O", "quadrupole_coupling_size_MHz": 2.11, "highest_NQR_line_MHz": 0.61}, "O12": {"Vzz_1e21_V_per_m2": 3.5, "asymmetry": 0.35, "Vzz_axis": "towards a neighbouring Mo", "isotope": "17O", "quadrupole_coupling_size_MHz": 2.17, "highest_NQR_line_MHz": 0.635}, "O13": {"Vzz_1e21_V_per_m2": -2.24, "asymmetry": 0.77, "Vzz_axis": "at 78° to its shortest bond (to Mo)", "isotope": "17O", "quadrupole_coupling_size_MHz": 1.39, "highest_NQR_line_MHz": 0.381}, "O14": {"Vzz_1e21_V_per_m2": -2.13, "asymmetry": 0.88, "Vzz_axis": "at 79° to its shortest bond (to Mo)", "isotope": "17O", "quadrupole_coupling_size_MHz": 1.32, "highest_NQR_line_MHz": 0.355}}}, "structure": {"cell": {"a": 20.757, "b": 9.854, "c": 13.82, "beta": 112.87}, "sites": [["Dy", "8f", 0.1369, 0.0106, 0.4348], ["Hf", "8f", 0.1156, 0.4649, 0.6852], ["Mo", "4e", 0, 0.2917, 0.25], ["Mo", "8f", 0.0605, 0.131, 0.6463], ["Mo", "8f", 0.1594, 0.3837, 0.9769], ["Mo", "8f", 0.2435, 0.2614, 0.3286], ["O", "8f", 0.0202, 0.0522, 0.8927], ["O", "8f", 0.0415, 0.3955, 0.184], ["O", "8f", 0.0451, 0.3131, 0.6244], ["O", "8f", 0.0621, 0.1919, 0.3437], ["O", "8f", 0.1065, 0.1011, 0.7803], ["O", "8f", 0.1075, 0.0626, 0.5764], ["O", "8f", 0.1164, 0.4902, 0.0399], ["O", "8f", 0.1276, 0.4268, 0.8403], ["O", "8f", 0.1435, 0.2139, 0.9948], ["O", "8f", 0.1874, 0.1355, 0.335], ["O", "8f", 0.1944, 0.3884, 0.2365], ["O", "8f", 0.1911, 0.3146, 0.7097], ["O", "8f", 0.2178, 0.1635, 0.5487], ["O", "8f", 0.2485, 0.4146, 0.0317]], "relaxed_in": "r²SCAN", "starting_structure": "a measured one from the Crystallography Open Database"}, "ground_state": {"method": "r²SCAN", "program": "our DFT code", "energy_above_hull_meV_per_atom": 0, "magnetic_order_without_4f_moments": "none"}, "notes_on_the_results": {"notes": ["In 10²¹ V/m², Vzz comes out as +11.1 (asymmetry 0.19) at Dy. That isn't given as a value, since the 4f electrons are frozen as a round shell, which leaves out their own gradient.", "By Löwdin's projections, O12's p orbital along the axis of Vzz holds 1.55 electrons, and the two across it 1.67 each on average; O2's p orbital along the axis of Vzz holds 1.55 electrons, and the two across it 1.67 each on average; O8's p orbital along the axis of Vzz holds 1.55 electrons, and the two across it 1.67 each on average. These counts move charge from anions to cations, so they compare only between sites with like neighbours, and to about 0.03 electron. In our tests an imbalance of under 0.2 electron followed the gradient poorly.", "Where the asymmetry is near 1, Vzz's sign and axis say little."]}, "run_times": {"this_property": ["Our DFT code, r²SCAN single point with electric field gradients (78 atoms, 36 k-points): 51 s on 16 vCPUs (AMD EPYC).", "Our DFT code, r²SCAN single point (78 atoms, 36 k-points): 95 s on 16 vCPUs (AMD EPYC).", "Together these used 39 vCPU-minutes."]}}